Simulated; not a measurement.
{"formula": "TiO2", "space_group": "I4_1/amd", "property": "phonon-limited carrier mobility", "of": {"carriers": "electrons"}, "method": {"name": "Iterated Boltzmann equation with all phonons and electron–phonon matrix elements in PBEsol at the structure given, dipoles and quadrupoles included, on bands that our own script fitted to HSE06's, without spin–orbit coupling", "program": "ABINIT 10.8.3, and our DFT code for HSE06's bands", "known_error": "It leaves out defects and polarons, and in our tests on oxides of early transition metals, for KTaO₃'s and anatase's electrons, it gave five and eight times the measured mobilities."}, "notes": ["The conductivity mass is the harmonic mean over three axes.", "In an oxide whose conduction band is made of d states, as this one's may be, the electrons drag a distortion of the lattice along. This calculation leaves that out, and gave two such oxides five and eight times their measured mobilities.", "Values without an axis are means over directions.", "The acoustic phonons' share is that of the resistivity's mean over directions, on the coarser mesh of wavevectors.", "The remaining notes are on the crystal's structure and ground state.", "The gap in r²SCAN is typically 20 to 30% too narrow, by our tests."], "caution": "Some of these results are doubtful; see the notes after them.", "values": {"drift_mobility_300K_cm2_per_V_s": 190, "drift_mobility_by_axis_300K_cm2_per_V_s": {"a": 260, "c": 42}, "weighted_mobility_300K_cm2_per_V_s": 150, "diffusion_coefficient_300K_cm2_per_s": 4.9, "momentum_relaxation_time_300K_fs": 67, "acoustic_branches_share_of_resistance_to_nearest_5_percent": 0, "conductivity_mass_300K_in_electron_masses": 0.63, "conductivity_mass_by_axis_300K_in_electron_masses": {"a": 0.45, "c": 3.6}, "density_of_states_mass_of_all_valleys_300K_in_electron_masses": 0.87, "effective_density_of_states_300K_1e19_per_cm3": 2.1, "modelled_seebeck_coefficient_at_1e18_per_cm3_300K_microvolt_per_K": -430, "modelled_highest_power_factor_300K_microwatt_per_cm_K2": 17, "electronic_permittivity": 5.4, "static_permittivity": 52.6, "highest_phonon_energy_meV": 112}, "structure": {"origin_choice": 2, "cell": {"a": 3.778, "c": 9.584}, "sites": [["Ti", "4a", 0, 0.75, 0.125], ["O", "8e", 0, 0.25, 0.0823]], "relaxed_in": "r²SCAN", "starting_structure": "a measured one from the Crystallography Open Database"}, "measured": ["The measured electron mass is 0.7 mₑ, in the basal plane, a polaron's transverse mass, including its enhancement by phonons, at 20 K, by angle-resolved photoemission, on single crystals and films (Moser et al., arXiv:1303.5640, 2013).", "The measured static permittivity is 22.7, along c (quoted by Arrigoni and Madsen, arXiv:1912.07260, 2019).", "The measured static permittivity is 45.1, in the basal plane (quoted by Arrigoni and Madsen, arXiv:1912.07260, 2019).", "The measured electronic permittivity is 5.41, along c (quoted by Arrigoni and Madsen, arXiv:1912.07260, 2019).", "The measured electronic permittivity is 5.82, in the basal plane (quoted by Arrigoni and Madsen, arXiv:1912.07260, 2019).", "The measured electron mobility is 31 cm²/(V s), in the basal plane, doped by oxygen vacancies, at 300 K, by the Hall effect, on a film (Liu et al., arXiv:2510.07097, 2025).", "A static permittivity can change greatly with temperature where a phonon is soft.", "Defects scatter too, so a real sample's value tends to lie below a perfect crystal's."], "ground_state": {"method": "r²SCAN", "program": "our DFT code", "energy_above_hull_meV_per_atom": 0, "magnetic_order": "none"}, "notes_on_the_results": {"notes": ["The power factor isn't converged with the carriers' mesh of wavevectors.", "The electrons lie in one valley at Γ.", "The permittivities are PBEsol's, with its gap widened by 1.50 eV, as much as HSE06 widens it between PBEsol's edges. 1/ε∞ − 1/ε₀, together with the polar phonons' energy, sets how strongly those of long wavelength scatter. At shorter wavelengths the scattering keeps more of PBEsol's own screening.", "The Seebeck coefficient and the power factor are from a model with these carriers alone, in which the conductivity is a power of the energy, fitted to the Boltzmann equation's solution. The power factor is the highest within the doping that the model covers, at about 2 × 10¹⁹ per cm³. The model leaves out scattering by dopants, screening by their carriers, and phonon drag. In our tests on 19 samples of seven crystals, within the doping that it covers, it gave 0.3 to 1.4 times the measured Seebeck coefficients, and typically 0.8 times. It gave 1.2 to 6 times four measured power factors. Whether a crystal with so wide a gap can be doped that far isn't calculated. With a third as many wavevectors the power factor is 50% higher, so it isn't converged and is probably too high.", "With PBEsol's own bands (conductivity mass 0.62 mₑ) and electronic permittivity (6.6), the mobility would be about the same. With a third as many wavevectors for the carriers, the mobility is 7% higher. That is for the mean. The coarser mesh gives 280 in the basal plane and 47 along c.", "So large a static permittivity rests on soft harmonic phonons, in a functional that didn't relax the structure, and may be far off. Seven such crystals got 0.5 to 4.7 times their measured values, and typically 1.2 times."]}, "run_times": {"this_property": ["ABINIT, PBEsol search for band valleys with its ground state (6 atoms): 3.3 min on 32 vCPUs (Intel Xeon).", "ABINIT, PBEsol DFPT electron–phonon coupling with its ground state and iterative Boltzmann mobilities (6 atoms, 4×4×4 q-mesh, k-meshes up to 38×38×38 near the band edge): 78 min on 60 vCPUs (AMD EPYC)."]}}